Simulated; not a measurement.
{"formula": "InCrO3", "space_group": "Pnma", "property": "infrared spectrum", "method": {"name": "r²SCAN+U (U = 1 eV on Cr), from the harmonic vibrations at Γ and the Born charges, with those charges from Berry phases, and with the electronic permittivity in HSE06", "program": "dft", "known_error": "In our tests of r²SCAN on 200 measured infrared and Raman lines of 41 crystals, half of the frequencies were within 1.6% and nine in ten within 7%, soft ones worst, but no intensity was compared with a measurement; none of those tests was on a magnet."}, "notes": ["By symmetry, the optical modes are 7Ag + 5B1g + 7B2g + 5B3g, seen in Raman spectra alone; 9B1u + 7B2u + 9B3u, seen in infrared spectra alone; and 8Au, seen in neither.", "Only a few kinds of bond are examined in naming a mode's motion, so it may also stretch others.", "The lines are at their harmonic, transverse frequencies. Stability away from Γ wasn't calculated. Intensities are areas, averaged over directions and for a mole of the formula as it's written. A relative one has the largest as 100, and is null where symmetry forbids the line. Brackets give the direction of the field that is absorbed. Only the main shares of the kinetic energy are given.", "The remaining notes are on the crystal's structure and ground state.", "In our tests on oxides, the gap in r²SCAN with a U missed measured ones by 0.5 eV on average, and was about as often too wide as too narrow.", "r²SCAN+U can choose the wrong magnetic order, or give one to a crystal that really has none."], "caution": "Some of these results are doubtful; see the notes after them.", "values": {"infrared_active_lines": 25, "strongest_line_cm-1": 456, "its_intensity_km_per_mol": 743, "total_intensity_km_per_mol": 4081, "highest_polar_longitudinal_frequency_cm-1": 736, "lines": [{"frequency_cm-1": 73, "symmetry": "B2u (∥ b)", "relative_intensity": 31, "raman_active": false, "kinetic_energy": "O 64%, In 20%, Cr 17%"}, {"frequency_cm-1": 88, "symmetry": "Au", "relative_intensity": null, "raman_active": false, "kinetic_energy": "In 76%, O 16%"}, {"frequency_cm-1": 106, "symmetry": "B3g", "relative_intensity": null, "raman_active": true, "kinetic_energy": "In 87%"}, {"frequency_cm-1": 123, "symmetry": "Ag", "relative_intensity": null, "raman_active": true, "kinetic_energy": "In 94%"}, {"frequency_cm-1": 130, "symmetry": "B2g", "relative_intensity": null, "raman_active": true, "kinetic_energy": "In 95%"}, {"frequency_cm-1": 131, "symmetry": "B3u (∥ a)", "relative_intensity": 3, "raman_active": false, "kinetic_energy": "In 78%"}, {"frequency_cm-1": 135, "symmetry": "B1g", "relative_intensity": null, "raman_active": true, "kinetic_energy": "In 63%, O 37%"}, {"frequency_cm-1": 153, "symmetry": "B1u (∥ c)", "relative_intensity": 1, "raman_active": false, "kinetic_energy": "In 81%"}, {"frequency_cm-1": 157, "symmetry": "Ag", "relative_intensity": null, "raman_active": true, "kinetic_energy": "In 71%, O 29%"}, {"frequency_cm-1": 173, "symmetry": "Au", "relative_intensity": null, "raman_active": false, "kinetic_energy": "O 49%, Cr 29%, In 21%"}, {"frequency_cm-1": 200, "symmetry": "B2g", "relative_intensity": null, "raman_active": true, "kinetic_energy": "In 97%"}, {"frequency_cm-1": 203, "symmetry": "B1u (∥ c)", "relative_intensity": 24, "raman_active": false, "kinetic_energy": "In 42%, O 29%, Cr 29%"}, {"frequency_cm-1": 208, "symmetry": "B2u (∥ b)", "relative_intensity": 7, "raman_active": false, "kinetic_energy": "Cr 62%, In 19%, O 19%"}, {"frequency_cm-1": 222, "symmetry": "B1g", "relative_intensity": null, "raman_active": true, "kinetic_energy": "O 73%, In 27%"}, {"frequency_cm-1": 227, "symmetry": "B3u (∥ a)", "relative_intensity": 12, "raman_active": false, "kinetic_energy": "In 40%, Cr 36%, O 24%"}, {"frequency_cm-1": 240, "symmetry": "Au", "relative_intensity": null, "raman_active": false, "kinetic_energy": "Cr 76%, O 24%"}, {"frequency_cm-1": 261, "symmetry": "Ag", "relative_intensity": null, "raman_active": true, "kinetic_energy": "O 74%, In 26%"}, {"frequency_cm-1": 264, "symmetry": "Au", "relative_intensity": null, "raman_active": false, "kinetic_energy": "O 52%, Cr 47%"}, {"frequency_cm-1": 272, "symmetry": "B3u (∥ a)", "relative_intensity": 0, "raman_active": false, "kinetic_energy": "Cr 57%, O 39%"}, {"frequency_cm-1": 294, "symmetry": "B3g", "relative_intensity": null, "raman_active": true, "kinetic_energy": "O 88%"}, {"frequency_cm-1": 312, "symmetry": "B2u (∥ b)", "relative_intensity": 25, "raman_active": false, "kinetic_energy": "Cr 62%, O 36%"}, {"frequency_cm-1": 325, "symmetry": "B1u (∥ c)", "relative_intensity": 2, "raman_active": false, "kinetic_energy": "Cr 95%"}, {"frequency_cm-1": 335, "symmetry": "B3u (∥ a)", "relative_intensity": 0, "raman_active": false, "kinetic_energy": "O 68%, Cr 28%"}, {"frequency_cm-1": 340, "symmetry": "B2g", "relative_intensity": null, "raman_active": true, "kinetic_energy": "O 98%"}, {"frequency_cm-1": 342, "symmetry": "B1u (∥ c)", "relative_intensity": 15, "raman_active": false, "kinetic_energy": "O 73%, Cr 25%"}, {"frequency_cm-1": 356, "symmetry": "Ag", "relative_intensity": null, "raman_active": true, "kinetic_energy": "O 96%"}, {"frequency_cm-1": 369, "symmetry": "Au", "relative_intensity": null, "raman_active": false, "kinetic_energy": "Cr 95%"}, {"frequency_cm-1": 371, "symmetry": "B2u (∥ b)", "relative_intensity": 3, "raman_active": false, "kinetic_energy": "Cr 84%"}, {"frequency_cm-1": 372, "symmetry": "B3u (∥ a)", "relative_intensity": 4, "raman_active": false, "kinetic_energy": "Cr 55%, O 29%, In 15%"}, {"frequency_cm-1": 381, "symmetry": "B1u (∥ c)", "relative_intensity": 1, "raman_active": false, "kinetic_energy": "Cr 58%, O 25%, In 17%"}, {"frequency_cm-1": 408, "symmetry": "B2g", "relative_intensity": null, "raman_active": true, "kinetic_energy": "O 98%"}, {"frequency_cm-1": 420, "symmetry": "B3u (∥ a)", "relative_intensity": 55, "raman_active": false, "kinetic_energy": "O 60%, Cr 38%"}, {"frequency_cm-1": 421, "symmetry": "B1g", "relative_intensity": null, "raman_active": true, "kinetic_energy": "O 94%"}, {"frequency_cm-1": 456, "symmetry": "B2u (∥ b)", "relative_intensity": 100, "raman_active": false, "kinetic_energy": "O 68%, Cr 32%", "motion": "stretches Cr–O"}, {"frequency_cm-1": 460, "symmetry": "Au", "relative_intensity": null, "raman_active": false, "kinetic_energy": "O 80%, Cr 19%", "motion": "stretches Cr–O"}, {"frequency_cm-1": 462, "symmetry": "B1u (∥ c)", "relative_intensity": 33, "raman_active": false, "kinetic_energy": "O 70%, Cr 30%"}, {"frequency_cm-1": 492, "symmetry": "Au", "relative_intensity": null, "raman_active": false, "kinetic_energy": "O 83%, Cr 16%", "motion": "stretches Cr–O"}, {"frequency_cm-1": 499, "symmetry": "B3g", "relative_intensity": null, "raman_active": true, "kinetic_energy": "O 99%"}, {"frequency_cm-1": 503, "symmetry": "Ag", "relative_intensity": null, "raman_active": true, "kinetic_energy": "O 96%"}, {"frequency_cm-1": 511, "symmetry": "B2u (∥ b)", "relative_intensity": 9, "raman_active": false, "kinetic_energy": "O 98%", "motion": "stretches Cr–O"}, {"frequency_cm-1": 513, "symmetry": "Ag", "relative_intensity": null, "raman_active": true, "kinetic_energy": "O 99%"}, {"frequency_cm-1": 516, "symmetry": "B3u (∥ a)", "relative_intensity": 67, "raman_active": false, "kinetic_energy": "O 78%, Cr 22%", "motion": "stretches Cr–O"}, {"frequency_cm-1": 522, "symmetry": "B3g", "relative_intensity": null, "raman_active": true, "kinetic_energy": "O 100%", "motion": "stretches Cr–O"}, {"frequency_cm-1": 526, "symmetry": "B1u (∥ c)", "relative_intensity": 63, "raman_active": false, "kinetic_energy": "O 80%, Cr 19%", "motion": "stretches Cr–O"}, {"frequency_cm-1": 545, "symmetry": "B2u (∥ b)", "relative_intensity": 0, "raman_active": false, "kinetic_energy": "O 81%, Cr 19%", "motion": "stretches Cr–O"}, {"frequency_cm-1": 551, "symmetry": "B2g", "relative_intensity": null, "raman_active": true, "kinetic_energy": "O 97%"}, {"frequency_cm-1": 561, "symmetry": "B1u (∥ c)", "relative_intensity": 11, "raman_active": false, "kinetic_energy": "O 97%"}, {"frequency_cm-1": 562, "symmetry": "B2g", "relative_intensity": null, "raman_active": true, "kinetic_energy": "O 100%"}, {"frequency_cm-1": 569, "symmetry": "B1g", "relative_intensity": null, "raman_active": true, "kinetic_energy": "O 100%", "motion": "stretches Cr–O"}, {"frequency_cm-1": 574, "symmetry": "B3u (∥ a)", "relative_intensity": 30, "raman_active": false, "kinetic_energy": "O 90%", "motion": "stretches Cr–O"}, {"frequency_cm-1": 580, "symmetry": "Au", "relative_intensity": null, "raman_active": false, "kinetic_energy": "O 90%", "motion": "stretches Cr–O"}, {"frequency_cm-1": 588, "symmetry": "B3u (∥ a)", "relative_intensity": 24, "raman_active": false, "kinetic_energy": "O 81%, Cr 18%"}, {"frequency_cm-1": 594, "symmetry": "Ag", "relative_intensity": null, "raman_active": true, "kinetic_energy": "O 100%", "motion": "stretches Cr–O"}, {"frequency_cm-1": 603, "symmetry": "B1u (∥ c)", "relative_intensity": 28, "raman_active": false, "kinetic_energy": "O 94%", "motion": "stretches Cr–O"}, {"frequency_cm-1": 609, "symmetry": "B1g", "relative_intensity": null, "raman_active": true, "kinetic_energy": "O 97%", "motion": "stretches Cr–O"}, {"frequency_cm-1": 680, "symmetry": "B3g", "relative_intensity": null, "raman_active": true, "kinetic_energy": "O 100%", "motion": "stretches Cr–O"}, {"frequency_cm-1": 690, "symmetry": "B2g", "relative_intensity": null, "raman_active": true, "kinetic_energy": "O 100%", "motion": "stretches Cr–O"}]}, "structure": {"cell": {"a": 5.37, "b": 7.573, "c": 5.172}, "sites": [["In", "4c", 0.0612, 0.25, 0.4794], ["Cr", "4a", 0, 0, 0], ["O", "4c", 0.4415, 0.25, 0.6255], ["O", "8d", 0.1955, 0.5666, 0.6919]], "relaxed_in": "r²SCAN+U (U = 1 eV on Cr)", "starting_structure": "a calculated one from the Materials Project"}, "ground_state": {"method": "r²SCAN+U", "program": "dft", "energy_above_hull_meV_per_atom": 39, "magnetic_order": "antiferromagnetic"}, "notes_on_the_results": {"notes": ["The field's k-mesh was a little too coarse. So HSE06's response is corrected by half of the change that PBEsol+U shows from that mesh to a converged one, since HSE06's electronic permittivity changed by about that share in our tests. Uncorrected, the mean electronic permittivity is 4.87. In our tests HSE06's electronic permittivity was 5% below the measured one in MnO, and 7 to 25% below PBEsol+U's in four oxides.", "The Born charges, as means over directions and each element's atoms, are 3.56 for In, 3.35 for Cr and −2.30 for O. A line's dipole needn't follow from the mean Born charges, since their principal values run from −3.22 to −1.59 for O."]}, "run_times": {"this_property": ["r²SCAN+U finite-difference Γ-point phonons with their ground state (20 atoms, 72 k-points, spin-polarised): 10 min on 16 vCPUs (AMD EPYC).", "r²SCAN+U single point with Berry-phase polarisation, 18 runs (20 atoms, 144 k-points, spin-polarised): 72 s to 2.0 min each on 16 vCPUs (AMD EPYC), summing to 30 min.", "HSE06 single point (20 atoms, 24 k-points, spin-polarised): 24 s on 16 vCPUs (AMD EPYC).", "HSE06 DFPT permittivity and Born charges with their ground state (20 atoms, 24 k-points, spin-polarised): 17 min on 32 vCPUs (AMD EPYC).", "PBEsol+U single point (20 atoms, 54 k-points, spin-polarised): 17 s on 4 vCPUs (AMD EPYC).", "PBEsol+U single point (20 atoms, 200 k-points, spin-polarised): 14 s on 16 vCPUs (AMD EPYC).", "PBEsol+U single point with band energies, 3 runs (20 atoms, 200 k-points, spin-polarised): from 12 s (bands at 10 k-points) to 24 s (bands at 101 k-points) on 16 vCPUs (AMD EPYC), summing to 51 s.", "PBEsol+U DFPT permittivity and Born charges with their ground state, 2 runs (20 atoms, spin-polarised): 71 s (24 k-points) and 4.4 min (72 k-points, 384-point k-mesh for the field's response in a reduced basis) on 16 vCPUs (AMD EPYC).", "Together these used 22 vCPU-hours."]}}